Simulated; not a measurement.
{"formula": "YPSe3S", "space_group": "P-1", "property": "point defect", "of": {"defect": "interstitial S"}, "method": {"name": "r²SCAN+rVV10 supercell at one k-point, searched from several starting structures in PBEsol, corrected for its size, and set against HSE06's band edges", "program": "VASP 6.6.1, with our DFT code for the band edges and the permittivity, and pydefect 0.10.1 for the correction"}, "notes": ["Charges from +2 to −2 were calculated, in a supercell of 48 atoms whose images lie 11.0 Å apart. There, at one mean-value k-point, away from Γ, VASP relaxed 16 defect structures with PBEsol, and then, with r²SCAN+rVV10, the best at each charge that the defect held. A relaxation stops, often at its first step in the second functional, once it is predicted to gain under 4 meV more in the first or 8 meV in the second, and that gain is counted. One that runs out of steps may have up to 50 meV left. The size correction (after Kumagai and Oba) uses a static permittivity of 5.5 to 10.8 by axis.", "The remaining notes are on the crystal's structure and ground state.", "The gap in r²SCAN+rVV10 is typically 20 to 30% too narrow, by our tests."], "caution": "Some of these results are doubtful; see the notes after them.", "structure": {"cell": {"a": 6.664, "b": 6.819, "c": 7.162, "alpha": 84.92, "beta": 88.39, "gamma": 80.21}, "sites": [["Y", "2i", 0.2122, 0.1963, 0.0662], ["P", "2i", 0.3076, 0.7704, 0.7986], ["Se", "2i", 0.0753, 0.0421, 0.7341], ["Se", "2i", 0.1225, 0.533, 0.7679], ["Se", "2i", 0.4276, 0.2614, 0.3846], ["S", "2i", 0.3949, 0.7772, 0.0727]], "relaxed_in": "r²SCAN+rVV10", "starting_structure": "a calculated one from the Open Quantum Materials Database"}, "values": {"host_band_gap_eV": 2.15, "stable_charges": [2, 0], "further_charges_may_be_stable": true, "transition_levels": [{"charges": "+2/0", "above_valence_band_eV": 0.19, "below_conduction_band_eV": 1.96}], "formation_energy_with_fermi_level_at_valence_band_top_eV": {"+2": 0.49, "+1": 0.73, "0": 0.86, "-2": 5.83}, "formation_energy_with_fermi_level_in_mid_gap_eV": 0.86, "growth_for_these_energies": {"favours_the_defect": "most", "chemical_potentials_from_elements_at_0_K_eV": {"S": -0.36}, "in_equilibrium_with": ["the phases into which the crystal would decompose, in its place", "elemental Se", "solid YPSe₄ (structure by analogy)", "solid YPS₄ from the Materials Project"]}, "opposite_growth": {"chemical_potentials_from_elements_at_0_K_eV": {"S": -0.54}, "in_equilibrium_with": ["the phases into which the crystal would decompose, in its place", "elemental P", "solid YPS₄ from the Materials Project", "solid Y₂S₃ from the Materials Project"], "adds_to_formation_energy_eV": 0.17}, "capture_of_a_carrier": {"charge_before": 2, "captures": "electron", "zero_phonon_line_eV": 1.91, "relaxation_energy_eV": 0.65, "mean_phonon_energy_meV": 22, "huang_rhys_factor": 29.4, "classical_barrier_to_nonradiative_capture_eV": 0.6, "emission_peak_if_radiative_eV": 1.25, "emission_width_at_300_K_eV": 0.45}}, "ground_state": {"method": "r²SCAN+rVV10", "program": "our DFT code", "energy_above_hull_meV_per_atom": 15, "magnetic_order": "none"}, "notes_on_the_results": {"notes": ["Aligned by the mean electrostatic potential, HSE06's valence-band top lies 0.30 eV below r²SCAN+rVV10's, and its conduction-band bottom 0.27 eV above r²SCAN+rVV10's, whose gap is 1.58 eV with the supercell's settings. Unless it is said below, a deep level stays put while those edges move, so its depth changes by that edge's shift.", "The level (+2/0) takes more than one electron at once, but there the charge +1 lies 0.05 eV higher, so near that a negative U isn't shown. No negative state was found to be stable in the gap (though the crossing (0/−2) lies only 0.34 eV inside the conduction band).", "At a charge of 0, it has 1 S at 2.03 Å and 1 P at 2.10 Å, and one S atom has moved 0.8 Å away from it. At a charge of +2, it has 1 S at 2.07 Å and 1 Se at 2.56 Å.", "At a charge of −2 it or the atoms near it can rearrange, but the best such structure that was found misses being stable by 0.67 eV where it comes nearest: it has 1 Se at 2.24 Å, 1 P at 2.30 Å and 1 Y at 2.64 Å, and one Se atom has moved 1.5 Å away from it.", "These energies put the crystal 15 meV per atom above its competing phases of other formulas, which is within the functional's error, so it is taken as level with them, which narrows the chemical potentials' range or fixes them. From its element at 0 K, whatever else that would form, it costs 0.36 eV less.", "At a charge of +2 the defect can capture an electron from the conduction-band bottom, which frees 1.91 eV. The atoms then move, by 7.0 amu^½ Å in mass-weighted distance, and give 0.65 eV to phonons, so the emission peaks at 1.25 eV. Of that relaxation, 0.09 eV is the correction for the cell's size, mostly for the ions' polarisation beyond it. The motion and its forces are only those within the cell. By the forces that set off that motion, the phonons' mean energy is 22 meV, and so the Huang–Rhys factor is 29. That makes the band 0.28 eV wide at half its height in the cold, and 0.45 eV at 300 K. The two states' parabolas cross 0.60 eV up, which is the classical barrier to capture without light. Any error in HSE06's gap passes into these energies. This capture is at the level (+2/+1), 0.24 eV above the valence-band top and 1.91 eV below the conduction-band bottom. That isn't among the levels above, since the state at a charge of +1 misses being stable by 0.05 eV where it comes nearest. In that state, with one unpaired electron and 65% of the atoms' spin on one Se and one S, it has 1 S at 2.08 Å. Stiff modes rule the phonons' mean energy, so the Huang–Rhys factor is a lower bound. In our tests in GaN, this method's emission peaks were 0.15 to 0.9 eV too low.", "That near the valence-band top, and at so high a charge, (+2/0) may not lie in the gap at all, given the error of the correction for the cell's size.", "The level (+2/0) lies inside r²SCAN's own valence band, and would leave the gap if it moved with that edge to HSE06's. By this method, the last hole at a charge of +2 is bound hardly more deeply, if at all, than one that traps itself in the perfect crystal, which gains 0.25 eV with its self-interaction avoided. So it may belong or pass to the host, and that charge may not be stable. Each charge's spin was chosen at a k-point that splits degenerate levels, and in PBEsol unless another came close there, so a higher one may be the true one. Only its likeliest places were calculated, so a lower one may have been missed. Only the nearest neighbours are listed, so longer bonds may be left out.", "The remaining notes are on the crystal's structure and ground state.", "Another structure of this formula, one from OQMD in space group P-1 too but with its atoms arranged differently, lies 13 meV per atom below the crystal."], "on_the_method": {"known_error": "This sort of defect wasn't checked systematically, but donors' levels deeper than 0.1 eV were 0.4 eV from measured ones on average, and anion vacancies' 0.6 eV; formation energies were 0.5 eV off for Schottky and Frenkel pairs, nearly all in halides, and a like calculation of neutral oxygen vacancies was 0.8 eV off."}}, "run_times": {"this_property": ["Our DFT code, r²SCAN single point (12 atoms, 36 k-points): 11 s on 4 vCPUs (AMD EPYC).", "Our DFT code, r²SCAN single point (12 atoms, 140 k-points): 12 s on 16 vCPUs (AMD EPYC).", "Our DFT code, r²SCAN single point with band energies, 2 runs (12 atoms, 36 k-points): 9 s (bands at 66 k-points) and 17 s (bands at 126 k-points) on 16 vCPUs (AMD EPYC).", "Our DFT code, r²SCAN single point with band energies, 3 runs (12 atoms): from 16 s (60 k-points, bands at 4 k-points) to 18 s (36 k-points, bands at 15 k-points) on 4 vCPUs (AMD EPYC), summing to 51 s.", "Our DFT code, HSE06 single point with band energies (12 atoms, 36 k-points, bands at 5 k-points): 3.5 min on 16 vCPUs (AMD EPYC).", "Our DFT code, r²SCAN DFPT Γ-point phonons, permittivity and Born charges with their ground state (12 atoms, 48 k-points, further k-points of its own for the field's response): 71 s on 16 vCPUs (Intel Xeon).", "pydefect, finite-size charge corrections, 16 runs: 2 to 3 s each on 4 vCPUs (AMD EPYC), summing to 47 s.", "Its runs, timed or not, include those on the perfect crystal, and any on an element, but not those behind its hull of competing phases."]}}